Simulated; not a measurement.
{"formula": "Zr3CoGe2", "space_group": "Pnma", "property": "altermagnetism and spin splitting", "method": {"name": "r²SCAN", "program": "The DFT code and BoltzTraP2 26.3.1", "known_error": "Its classing of a given order agreed with a second analysis for all 137 antiferromagnets in our tests, and r²SCAN overstated the largest splitting by 40% in the one metal that we set against photoemission (Yang et al., arXiv:2405.12575)."}, "notes": ["The remaining notes are on the crystal's structure and ground state.", "r²SCAN puts the magnetic metals Cr, Fe and Co too low in energy beside many of their compounds, so one that has been made can seem unstable, most of all where that element is among its competing phases.", "r²SCAN can give a metal moments that are too large, or that the real one lacks, and can choose the wrong order."], "caution": "Some of these results are doubtful; see the notes after them.", "structure": {"cell": {"a": 10.744, "b": 3.907, "c": 10.495}, "sites": [["Zr", "4c", 0.0506, 0.25, 0.1244], ["Zr", "4c", 0.2168, 0.25, 0.8048], ["Zr", "4c", 0.3795, 0.25, 0.0625], ["Co", "4c", 0.1341, 0.25, 0.3603], ["Ge", "4c", 0.3087, 0.25, 0.5047], ["Ge", "4c", 0.4836, 0.25, 0.8117]], "relaxed_in": "r²SCAN", "starting_structure": "a calculated one from the Alexandria database"}, "values": {"is_altermagnet": true, "largest_spin_moment_within_a_sphere_μB": 0.86, "wave_type": "d", "mean_splitting_in_the_top_1_eV_of_filled_states_eV": 0.023, "mean_splitting_in_the_bottom_1_eV_of_empty_states_eV": 0.028, "largest_splitting_in_those_filled_states_eV": 0.165, "largest_spin_polarisation_of_a_current_percent": 8, "is_clearly_below_other_sorts_of_order": false, "best_other_order_less_best_altermagnet_meV_per_magnetic_atom": 0.4}, "ground_state": {"method": "r²SCAN", "program": "dft", "energy_above_hull_meV_per_atom": 29, "magnetic_order": "antiferromagnetic"}, "notes_on_the_results": {"notes": ["In the calculated order, spins are parallel out to 4.55 Å, and opposed in all of the Co–Co pairs at 5.85 Å and in all at 6.13 Å. The real crystal's pattern can be another.", "It is an altermagnet, of d-wave type. No translation or inversion takes one spin's atoms to the other's, but a twofold screw rotation does. So the two spins' bands are split, with a sign that changes across two surfaces through Γ. Of the orders that were searched, the best that isn't an altermagnet lies within 4 meV per Co of it, which is too close to rank. That compares the best order of each sort on the structure and k-points of the search's rougher runs, and so leaves out what each gains by relaxing. An order that alternates from cell to cell is no altermagnet. For each of the 7 distinct ways to double the cell, the one that is most like this order was also run, with no atom moved from this order's own relaxed structure. The lowest of those, which alternates across the (101) planes, lies within 4 meV per Co of it, which is too close to rank. The energy that is given for the best other order counts the lowest of the doubled cells too.", "The splittings leave out spin–orbit coupling, and are between each band and the same band of the other spin at its k-point. A mean splitting is over a mesh of 251 k-points that is skewed to keep off the planes where symmetry allows no splitting. The largest splitting found in the top 1 eV of the filled states is 0.17 eV, between −0.17 and 0.00 eV from the Fermi level, at a point near k = (0.26, 0.4, 0.35). Bands are paired in order of energy, which understates a splitting where they cross. By BoltzTraP2, at 300 K and with one relaxation time for both spins, a current is polarised by up to 8%, one way roughly along [1 0 1] and the other way roughly along [1 0 −1]. Here k is in the reciprocal axes of the conventional cell."]}, "run_times": {"this_property": ["r²SCAN single point with band energies (24 atoms, 224 k-points, bands at 125 k-points, spin-polarised): 3.0 min on 16 vCPUs (Intel Xeon).", "BoltzTraP2, band interpolation and Boltzmann transport for one spin (24 atoms, 15 bands, 143 irreducible k-points): 2 s on 16 vCPUs (AMD EPYC).", "r²SCAN single point, 8 runs (spin-polarised): from 74 s (24 atoms, 96 k-points) to 3.2 min (48 atoms, 48 k-points) on 16 vCPUs (Intel Xeon), summing to 18 min.", "Together these used 5.7 vCPU-hours."]}}